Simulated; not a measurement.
{"formula": "Tl2RhF8", "space_group": "C2/m", "property": "relaxed structure and formation energy", "method": {"name": "r²SCAN", "program": "our DFT code", "known_error": "On oxides and halides in our tests, it missed measured formation enthalpies by 0.07 eV per atom and volumes by 1% on average. Its competing phases and elements may have used any of our builds. Put on one zero, their energies agreed within 0.13 meV per atom in nine of ten, but about one magnetic run in fifty ended in another state."}, "notes": ["A learned potential took the relaxation's first steps, and DFT finished it. No distortion of lower symmetry was looked for, except any that an order of spins or orbitals brings, so the crystal may be unstable against one.", "The values with spin–orbit coupling rest on a further run, with no atom moved. All the others leave it out. In our tests on six compounds, our DFT code and VASP differed by 0.01 eV per atom on average in the coupling's effect on the formation energy.", "The hull is built from a list of measured and predicted phases of these elements, in the same method. Most of those were relaxed by a learned potential and then loosely by DFT, which in a few left the potential's cell as it was.", "In our tests the cohesive energies of 22 transition metals missed by 0.4 eV per atom on average, and a compound carries its elements' errors in proportion.", "Without spin–orbit coupling, which lowers free atoms of Tl, Pb, Bi and Po, the cohesive energy is too high.", "The states at the Fermi level are averaged over about 0.1 eV.", "A label such as F1 counts that element's sites, in the structure's order.", "The formation energy is relative to hcp Tl, fcc Rh and F₂ molecules.", "Our list of phases has no other structure of this formula, so none was compared."], "caution": "Some of these results are doubtful; see the notes after them.", "values": {"formation_energy_eV_per_atom": -1.877, "energy_above_hull_meV_per_atom": 70, "cohesive_energy_eV_per_atom": 3.39, "band_gap_eV": 0.0, "states_at_fermi_level_per_eV_per_atom": 0.22, "unenhanced_sommerfeld_coefficient_mJ_per_K2_per_mol_of_atoms": 0.51, "density_g_per_cm3": 7.25, "volume_Å3_per_atom": 13.82, "magnetic_order": "none", "formation_energy_with_spin_orbit_eV_per_atom": -1.85, "band_gap_with_spin_orbit_eV": 0.0, "states_at_fermi_level_with_spin_orbit_per_eV_per_atom": 0.22, "dimensions_of_bonding": 3, "is_polar": false, "nearest_neighbours_Å": {"Rh–F": 1.95, "Tl–F": 2.23}, "neighbours": {"Tl": "8 F at 2.23 to 2.47 Å [TlF₈ triangular dodecahedron]", "Rh": "6 F (2 at 1.95 and 4 at 1.98 Å) [RhF₆ octahedron, angles 83 to 97°]", "F1": "1 Rh at 1.95 Å and 1 Tl at 2.23 Å (Rh–F–Tl 154°)", "F2": "3 Tl (1 at 2.27, 1 at 2.39 and 1 at 2.44 Å)", "F3": "1 Rh at 1.98 Å and 2 Tl at 2.38 and 2.47 Å"}, "shortest_distances_of_other_pairs_Å": {"Tl–Rh": 3.56, "Tl–Tl": 3.77}, "lowest_mixture_of_other_formulas": [{"formula": "Tl2RhF7", "space_group": "P2_1/c", "share_of_atoms": 0.455, "formation_energy_eV_per_atom": -1.955, "structure_is_by_analogy": true}, {"formula": "TlF3", "space_group": "Pnma", "share_of_atoms": 0.364, "formation_energy_eV_per_atom": -2.006, "structure_is_from": "the Materials Project"}, {"formula": "RhF3", "space_group": "R-3c", "share_of_atoms": 0.182, "formation_energy_eV_per_atom": -1.811, "structure_is_from": "the Materials Project"}], "energy_above_that_mixture_meV_per_atom": 70}, "structure": {"cell": {"a": 9.56, "b": 7.289, "c": 4.619, "beta": 109.17}, "sites": [["Tl", "4i", 0.3346, 0, 0.6368], ["Rh", "2a", 0, 0, 0], ["F", "4i", 0.1207, 0, 0.7307], ["F", "4i", 0.4143, 0, 0.1966], ["F", "8j", 0.1438, 0.1806, 0.251]], "relaxed_in": "r²SCAN", "before_relaxation": {"source": "a calculated one from the Alexandria database", "space_group": "C2/m", "cell": {"a": 9.698, "b": 7.454, "c": 4.731, "beta": 109.09}, "sites": [["Tl", "4i", 0.3346, 0, 0.6409], ["Rh", "2a", 0, 0, 0], ["F", "4i", 0.1184, 0, 0.7294], ["F", "4i", 0.416, 0, 0.1998], ["F", "8j", 0.1427, 0.1782, 0.2498]]}}, "notes_on_the_results": {"notes": ["Through its 8 F, Tl shares edges with 4 Tl and 1 Rh, and corners with 2 Tl and 3 Rh. Through its 6 F, Rh shares edges with 2 Tl, and corners with 6 Tl.", "No lower state came from starting with parallel or opposed spins.", "In our runs, under 1% of the halogen-rich crystals that began from a measured structure were metals without moments. So the real crystal may distort, split its valences or take moments, and have a gap, though HSE06 seldom opened one in such a metal's own structure."]}, "run_times": {"relaxation_and_ground_state": ["The learned potential PET-MAD, first guess at the structure, which DFT may not use (11 atoms): 13 s on 4 vCPUs (AMD EPYC).", "Our DFT code, r²SCAN single point, 6 runs (11 atoms): from 9 s (175 k-points, light settings) to 18 s (75 k-points, spin-polarised) on 4 vCPUs (Intel Xeon), summing to 68 s.", "Our DFT code, r²SCAN single point, 7 runs: from 8 s (11 atoms, 175 k-points, spin-polarised, light settings) to 45 s (22 atoms, 112 k-points, spin-polarised, light settings) on 16 vCPUs (Intel Xeon), summing to 2.0 min.", "Our DFT code, r²SCAN relaxation (11 atoms, 256 k-points, 7 steps): 24 s on 16 vCPUs (Intel Xeon).", "Our DFT code, r²SCAN single point with band energies (11 atoms, 288 k-points, bands at 392 k-points): 17 s on 16 vCPUs (Intel Xeon).", "Our DFT code, r²SCAN single point with density of states (11 atoms, 147 k-points, 1,176-point k-mesh for the density of states): 13 s on 16 vCPUs (Intel Xeon).", "Our DFT code, r²SCAN+SOC single point with density of states (11 atoms, 147 k-points, 1,176-point k-mesh for the density of states): 33 s on 16 vCPUs (Intel Xeon).", "Together these used 60 vCPU-minutes."]}}